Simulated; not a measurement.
{"series": "Wet etching by HF, with 3 further water molecules: Si–CH₃, with OH or CH₃ on the centre", "what_changes": "the number of CH₃ groups on the centre", "about": "These values are gathered from the members' own records, and the series may have further members that aren't given here. A pair of members is compared in the methods that have both. The methods disagree on it if two put it in opposite orders, each by more than any stated margin, and it's otherwise too close to tell if one is within that margin. Signs are counted likewise. A percentage is null where the mean size is within the margin. Agreement between methods doesn't show that they're right.", "quantities": [{"quantity": "the free-energy barrier at 25 °C, in kJ/mol, as the largest rise from the separate reactants, their complex or an intermediate", "methods_and_checks": ["Each cluster is a free molecule, whose name gives the bond that breaks after a dash, or as atoms 1 and 2 of its SMILES, and one step's rate isn't a film's etch rate. The functionals' values are def2-TZVPD single points by PySCF 2.15.1, in SMD water unless another continuum is named, on B3LYP-D4's structures, which a learned potential proposed, and with B3LYP-D4's vibrations. Any CCSD(T) is Psi4 1.11's DLPNO, with MP2's correction to the basis limit and ωB97M-V's solvation. The separate reactants are the cluster alone, and the etchant with its waters, each at 1 mol/L but for water, which is pure. Every method's barrier is along the path whose top is the lowest found by ωB97M-V, though it may start from a minimum beside that path, and every method's highest free energy is on that same path, which needn't be the lowest by the other methods. These calculations missed their check against measurements. ωB97M-V's barriers are 13 kJ/mol (17%) off on average for molecules in water, and order 49 of 53 clearly different pairs rightly, but its differences are about as far off as the measured ones are large. Against films' etch rates it's 27 kJ/mol (30%) off for Si, Ge and their compounds, and 44 (54%) too low for metals' oxides. It orders only 24 of 35 clear pairs of films rightly, and wrongly makes nitride faster than silica in dilute HF, and Ge slower than Si in H₂O₂."], "members": [{"member": "Si(OH)₃–CH₃", "note": "Associative.", "ωB97M-V": 161.0, "PBE0-D3(BJ)": 159.4, "r²SCAN-D4": 145.7, "LC-ωPBE-D3(BJ)": 165.0, "CCSD(T)": 170.2, "ωB97M-V in C-PCM": 165.1}, {"member": "Si(CH₃)(OH)₂–CH₃", "note": "Dissociative.", "ωB97M-V": 166.2, "PBE0-D3(BJ)": 158.7, "r²SCAN-D4": 145.9, "LC-ωPBE-D3(BJ)": 167.7, "CCSD(T)": 178.7, "ωB97M-V in C-PCM": 168.7}, {"member": "Si(CH₃)₂(OH)–CH₃", "note": "Dissociative.", "ωB97M-V": 158.0, "PBE0-D3(BJ)": 152.9, "r²SCAN-D4": 143.1, "LC-ωPBE-D3(BJ)": 157.1, "CCSD(T)": 169.1, "ωB97M-V in C-PCM": 167.3}, {"member": "Si(CH₃)₃–CH₃", "note": "Direct.", "ωB97M-V": 161.2, "PBE0-D3(BJ)": 161.6, "r²SCAN-D4": 150.5, "LC-ωPBE-D3(BJ)": 160.5, "CCSD(T)": 173.4, "ωB97M-V in C-PCM": 176.7}], "agreement": {"margin": 4.0, "all methods": {"on_each_member's_sign": {"agree": 4, "disagree": 0}, "on_each_pair's_order": {"agree": 0, "disagree": 2, "too_close_to_tell": 4}}, "PBE0-D3(BJ) against ωB97M-V": {"on_each_member's_sign": {"agree": 4, "disagree": 0}, "on_each_pair's_order": {"agree": 1, "disagree": 0, "too_close_to_tell": 5}, "mean_difference": -3.45, "mean_absolute_difference_as_percent_of_the_mean_size": 2.3, "mean_absolute_difference_in_changes_between_members_as_percent_of_their_mean_size": 109.7}, "r²SCAN-D4 against ωB97M-V": {"on_each_member's_sign": {"agree": 4, "disagree": 0}, "on_each_pair's_order": {"agree": 0, "disagree": 1, "too_close_to_tell": 5}, "mean_difference": -15.3, "mean_absolute_difference_as_percent_of_the_mean_size": 9.5, "mean_absolute_difference_in_changes_between_members_as_percent_of_their_mean_size": 117.7}, "LC-ωPBE-D3(BJ) against ωB97M-V": {"on_each_member's_sign": {"agree": 4, "disagree": 0}, "on_each_pair's_order": {"agree": 2, "disagree": 0, "too_close_to_tell": 4}, "mean_difference": 0.975, "mean_absolute_difference_as_percent_of_the_mean_size": 1.1, "mean_absolute_difference_in_changes_between_members_as_percent_of_their_mean_size": 68.1}, "CCSD(T) against ωB97M-V": {"on_each_member's_sign": {"agree": 4, "disagree": 0}, "on_each_pair's_order": {"agree": 3, "disagree": 0, "too_close_to_tell": 3}, "mean_difference": 11.2, "mean_absolute_difference_as_percent_of_the_mean_size": 7.0, "mean_absolute_difference_in_changes_between_members_as_percent_of_their_mean_size": 44.4}, "ωB97M-V in C-PCM against ωB97M-V": {"on_each_member's_sign": {"agree": 4, "disagree": 0}, "on_each_pair's_order": {"agree": 0, "disagree": 1, "too_close_to_tell": 5}, "mean_difference": 7.85, "mean_absolute_difference_as_percent_of_the_mean_size": 4.9, "mean_absolute_difference_in_changes_between_members_as_percent_of_their_mean_size": 178.2}}}, {"quantity": "the path's highest free energy above the separate reactants at 25 °C, in kJ/mol", "methods_and_checks": ["Each cluster is a free molecule, whose name gives the bond that breaks after a dash, or as atoms 1 and 2 of its SMILES, and one step's rate isn't a film's etch rate. The functionals' values are def2-TZVPD single points by PySCF 2.15.1, in SMD water unless another continuum is named, on B3LYP-D4's structures, which a learned potential proposed, and with B3LYP-D4's vibrations. Any CCSD(T) is Psi4 1.11's DLPNO, with MP2's correction to the basis limit and ωB97M-V's solvation. The separate reactants are the cluster alone, and the etchant with its waters, each at 1 mol/L but for water, which is pure. Every method's barrier is along the path whose top is the lowest found by ωB97M-V, though it may start from a minimum beside that path, and every method's highest free energy is on that same path, which needn't be the lowest by the other methods. These calculations missed their check against measurements. ωB97M-V's barriers are 13 kJ/mol (17%) off on average for molecules in water, and order 49 of 53 clearly different pairs rightly, but its differences are about as far off as the measured ones are large. Against films' etch rates it's 27 kJ/mol (30%) off for Si, Ge and their compounds, and 44 (54%) too low for metals' oxides. It orders only 24 of 35 clear pairs of films rightly, and wrongly makes nitride faster than silica in dilute HF, and Ge slower than Si in H₂O₂."], "members": [{"member": "Si(OH)₃–CH₃", "ωB97M-V": 161.0, "PBE0-D3(BJ)": 159.4, "r²SCAN-D4": 145.7, "LC-ωPBE-D3(BJ)": 165.0, "CCSD(T)": 170.2, "ωB97M-V in C-PCM": 165.1}, {"member": "Si(CH₃)(OH)₂–CH₃", "ωB97M-V": 166.2, "PBE0-D3(BJ)": 158.7, "r²SCAN-D4": 145.9, "LC-ωPBE-D3(BJ)": 167.7, "CCSD(T)": 178.7, "ωB97M-V in C-PCM": 168.7}, {"member": "Si(CH₃)₂(OH)–CH₃", "ωB97M-V": 158.0, "PBE0-D3(BJ)": 152.9, "r²SCAN-D4": 143.1, "LC-ωPBE-D3(BJ)": 157.1, "CCSD(T)": 169.1, "ωB97M-V in C-PCM": 167.3}, {"member": "Si(CH₃)₃–CH₃", "ωB97M-V": 161.2, "PBE0-D3(BJ)": 161.6, "r²SCAN-D4": 150.5, "LC-ωPBE-D3(BJ)": 160.5, "CCSD(T)": 173.4, "ωB97M-V in C-PCM": 176.7}], "agreement": {"margin": 4.0, "all methods": {"on_each_member's_sign": {"agree": 4, "disagree": 0}, "on_each_pair's_order": {"agree": 0, "disagree": 2, "too_close_to_tell": 4}}, "PBE0-D3(BJ) against ωB97M-V": {"on_each_member's_sign": {"agree": 4, "disagree": 0}, "on_each_pair's_order": {"agree": 1, "disagree": 0, "too_close_to_tell": 5}, "mean_difference": -3.45, "mean_absolute_difference_as_percent_of_the_mean_size": 2.3, "mean_absolute_difference_in_changes_between_members_as_percent_of_their_mean_size": 109.7}, "r²SCAN-D4 against ωB97M-V": {"on_each_member's_sign": {"agree": 4, "disagree": 0}, "on_each_pair's_order": {"agree": 0, "disagree": 1, "too_close_to_tell": 5}, "mean_difference": -15.3, "mean_absolute_difference_as_percent_of_the_mean_size": 9.5, "mean_absolute_difference_in_changes_between_members_as_percent_of_their_mean_size": 117.7}, "LC-ωPBE-D3(BJ) against ωB97M-V": {"on_each_member's_sign": {"agree": 4, "disagree": 0}, "on_each_pair's_order": {"agree": 2, "disagree": 0, "too_close_to_tell": 4}, "mean_difference": 0.975, "mean_absolute_difference_as_percent_of_the_mean_size": 1.1, "mean_absolute_difference_in_changes_between_members_as_percent_of_their_mean_size": 68.1}, "CCSD(T) against ωB97M-V": {"on_each_member's_sign": {"agree": 4, "disagree": 0}, "on_each_pair's_order": {"agree": 3, "disagree": 0, "too_close_to_tell": 3}, "mean_difference": 11.2, "mean_absolute_difference_as_percent_of_the_mean_size": 7.0, "mean_absolute_difference_in_changes_between_members_as_percent_of_their_mean_size": 44.4}, "ωB97M-V in C-PCM against ωB97M-V": {"on_each_member's_sign": {"agree": 4, "disagree": 0}, "on_each_pair's_order": {"agree": 0, "disagree": 1, "too_close_to_tell": 5}, "mean_difference": 7.85, "mean_absolute_difference_as_percent_of_the_mean_size": 4.9, "mean_absolute_difference_in_changes_between_members_as_percent_of_their_mean_size": 178.2}}}, {"quantity": "the free energy of the whole reaction with the neutral reagent, between separate molecules with no explicit water at 25 °C, in kJ/mol", "methods_and_checks": ["Each cluster is a free molecule, whose name gives the bond that breaks after a dash, or as atoms 1 and 2 of its SMILES, and one step's rate isn't a film's etch rate. The functionals' values are def2-TZVPD single points by PySCF 2.15.1, in SMD water unless another continuum is named, on B3LYP-D4's structures, which a learned potential proposed, and with B3LYP-D4's vibrations. Any CCSD(T) is Psi4 1.11's DLPNO, with MP2's correction to the basis limit and ωB97M-V's solvation. The separate reactants are the cluster alone, and the etchant with its waters, each at 1 mol/L but for water, which is pure.", "Against eight measured equilibria, ωB97M-V's net reactions are 28 kJ/mol (109%) too favourable for the four in which HF replaces a borate's OH, and 6 (47%) off on average for the rest.", "Against the NBS tables (Wagman et al., J. Phys. Chem. Ref. Data 11, Suppl. 2, 1982), ωB97M-V in SMD hydrates a lone HF 14 kJ/mol (43%) too weakly, and a water 4 kJ/mol (16%) too strongly, which by itself makes the side with HF too high."], "members": [{"member": "Si(OH)₃–CH₃", "ωB97M-V": -133.4, "PBE0-D3(BJ)": -126.5, "r²SCAN-D4": -139.9, "LC-ωPBE-D3(BJ)": -127.5, "CCSD(T)": -135.2, "ωB97M-V in C-PCM": -139.3}, {"member": "Si(CH₃)(OH)₂–CH₃", "ωB97M-V": -144.6, "PBE0-D3(BJ)": -137.0, "r²SCAN-D4": -150.4, "LC-ωPBE-D3(BJ)": -138.5, "CCSD(T)": -144.4, "ωB97M-V in C-PCM": -150.0}, {"member": "Si(CH₃)₂(OH)–CH₃", "ωB97M-V": -148.8, "PBE0-D3(BJ)": -140.6, "r²SCAN-D4": -154.1, "LC-ωPBE-D3(BJ)": -142.8, "CCSD(T)": -147.3, "ωB97M-V in C-PCM": -153.1}, {"member": "Si(CH₃)₃–CH₃", "ωB97M-V": -144.8, "PBE0-D3(BJ)": -136.2, "r²SCAN-D4": -149.8, "LC-ωPBE-D3(BJ)": -139.0, "CCSD(T)": -142.3, "ωB97M-V in C-PCM": -148.1}], "agreement": {"margin": 4.0, "all methods": {"on_each_member's_sign": {"agree": 4, "disagree": 0}, "on_each_pair's_order": {"agree": 3, "disagree": 0, "too_close_to_tell": 3}}, "PBE0-D3(BJ) against ωB97M-V": {"on_each_member's_sign": {"agree": 4, "disagree": 0}, "on_each_pair's_order": {"agree": 3, "disagree": 0, "too_close_to_tell": 3}, "mean_difference": 7.83, "mean_absolute_difference_as_percent_of_the_mean_size": 5.5, "mean_absolute_difference_in_changes_between_members_as_percent_of_their_mean_size": 12.3}, "r²SCAN-D4 against ωB97M-V": {"on_each_member's_sign": {"agree": 4, "disagree": 0}, "on_each_pair's_order": {"agree": 3, "disagree": 0, "too_close_to_tell": 3}, "mean_difference": -5.65, "mean_absolute_difference_as_percent_of_the_mean_size": 4.0, "mean_absolute_difference_in_changes_between_members_as_percent_of_their_mean_size": 10.8}, "LC-ωPBE-D3(BJ) against ωB97M-V": {"on_each_member's_sign": {"agree": 4, "disagree": 0}, "on_each_pair's_order": {"agree": 4, "disagree": 0, "too_close_to_tell": 2}, "mean_difference": 5.95, "mean_absolute_difference_as_percent_of_the_mean_size": 4.2, "mean_absolute_difference_in_changes_between_members_as_percent_of_their_mean_size": 2.2}, "CCSD(T) against ωB97M-V": {"on_each_member's_sign": {"agree": 4, "disagree": 0}, "on_each_pair's_order": {"agree": 3, "disagree": 0, "too_close_to_tell": 3}, "mean_difference": 0.6, "mean_absolute_difference_as_percent_of_the_mean_size": 1.0, "mean_absolute_difference_in_changes_between_members_as_percent_of_their_mean_size": 30.6}, "ωB97M-V in C-PCM against ωB97M-V": {"on_each_member's_sign": {"agree": 4, "disagree": 0}, "on_each_pair's_order": {"agree": 3, "disagree": 0, "too_close_to_tell": 3}, "mean_difference": -4.72, "mean_absolute_difference_as_percent_of_the_mean_size": 3.3, "mean_absolute_difference_in_changes_between_members_as_percent_of_their_mean_size": 19.2}}}]}